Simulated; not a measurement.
{"material": "amorphous Sb₁₅Te₇₅Se₁₀", "family": "selector and phase-change alloys", "design": {"base": "Te", "second": "Sb", "second_percent": 15, "third": "Se", "third_percent": 10, "fourth": null, "fourth_percent": 0}, "nominal_atomic_percent": {"Sb": 15.0, "Se": 10.0, "Te": 75.0}, "method": "One cell of this glass. A learned potential (a NEP) made a melt of about 100 atoms at 1400 K. The DFT code then cooled it on r²SCAN+rVV10's own forces, from 1200 to 300 K at 14 K/ps under 0.3 GPa, at Γ, with large-core PAW datasets, a cutoff of 300 eV, a smearing of 0.15 eV, steps of 10 fs and a loose convergence of the electrons. It then relaxed the atoms and the volume at 0 K, with its usual datasets. One cell's values scatter about the glass's. The load was chosen to bring six trial glasses near their measured densities when a learned potential cooled them. So fast a quench leaves more disorder than a real glass has, and the composition may really crystallise or unmix. The DFT code calculated the cells in r²SCAN+rVV10 at Γ, without spin. A cell counts as relaxed if no force is over 0.15 eV/Å. A learned potential proposes how the ions follow a strain or a field, and directions in which it slides are pinned. That can leave one cell's modulus a fifth too high. The moduli are Voigt's averages, an upper bound. Neighbours are counted within 0.4 Å of the sum of their covalent radii but not across four-membered rings, and their means are over the atoms. The mean bond length averages each kind of bond's median. The formation energy is from the elements' crystals, in the same build and at the same cutoff but on their own k-meshes, with no correction. The electrons' responses are plain r²SCAN's. ε∞ and the Born charges are by perturbation theory, on a shifted 2×2×2 mesh. The spectrum is the DFT code's, of independent electrons on a 2×2×2 mesh, with the empty bands raised by HSE06's shift. Tauc's line is fitted where α is 100,000 to 400,000 per cm. The index is at 1550 nm, from that spectrum alone. The index leaves out the defects' absorption, below the Tauc gap or under 0.25 eV in r²SCAN. From that cut up to the foot of the range of Tauc's fit, or to 0.2 eV above the cut if that is higher, ε₂ is capped by a curve of Tauc's form, (1 − cut/E)², which is scaled to meet the spectrum there, so that ε₂ falls to zero with no step. That shape is a choice. The cut, and the share of ε₂ that the cap keeps, are the whole glass's. A nearly gapless cell's index can be a fifth from the others'. In plain r²SCAN this cell's gap is 0.70 eV at Γ, but 0.52 eV on the spectrum's mesh, so a gap at Γ overstates its band gap.", "check_against_measurements": "None of these values has been checked against measurements.", "atoms_in_the_cell": {"Sb": 14, "Se": 10, "Te": 73}, "density_g_per_cm3": 5.584, "youngs_modulus_gpa": null, "mean_coordination": 2.371, "mean_bond_length_angstrom": 2.797, "formation_energy_ev_per_atom": 0.065, "static_dielectric_constant": 39.564, "refractive_index": 4.324, "tauc_gap_ev": 0.81, "bulk_modulus_gpa": null, "shear_modulus_gpa": null, "electronic_dielectric_constant": 16.204, "hse06_gap_between_levels_at_gamma_ev": 0.999, "failures": [], "structure_relaxed_by_dft": {"cubic_cell_side_angstrom": 15.2, "positions_angstrom": {"Sb": [[11.424, 13.583, 1.707], [5.197, 5.809, 0.321], [6.114, 14.62, 10.88], [15.032, 14.363, 0.217], [14.977, 7.717, 9.881], [14.833, 12.017, 4.811], [8.358, 11.599, 4.529], [6.131, 3.767, 12.421], [7.845, 2.075, 8.998], [8.2, 12.66, 14.653], [11.771, 10.839, 14.191], [2.337, 0.658, 1.35], [1.492, 1.091, 5.173], [3.438, 7.167, 11.525]], "Se": [[5.383, 1.38, 9.297], [0.732, 13.571, 13.058], [3.566, 5.097, 13.614], [1.254, 5.854, 10.927], [7.823, 2.692, 5.274], [0.918, 3.454, 6.23], [8.01, 14.198, 4.432], [2.993, 8.973, 9.393], [7.005, 6.167, 11.969], [0.996, 2.297, 2.741]], "Te": [[8.948, 14.718, 7.711], [3.78, 9.636, 14.783], [7.248, 4.256, 7.247], [12.146, 3.0, 11.045], [7.206, 11.013, 1.576], [1.057, 8.397, 2.79], [13.366, 4.64, 12.883], [10.063, 14.059, 10.336], [8.579, 2.406, 11.677], [3.993, 5.76, 6.938], [0.93, 6.055, 4.334], [1.695, 7.362, 6.754], [9.946, 8.677, 6.582], [1.71, 6.686, 0.669], [4.74, 0.279, 13.214], [11.082, 5.142, 8.049], [4.841, 12.639, 2.243], [13.243, 0.248, 2.914], [14.198, 2.804, 9.137], [4.104, 12.207, 13.734], [6.915, 8.213, 4.302], [10.327, 2.951, 4.692], [9.067, 15.087, 2.248], [1.796, 13.497, 3.777], [10.682, 5.856, 14.317], [12.583, 14.122, 9.191], [13.388, 1.541, 14.807], [10.017, 9.793, 1.607], [10.713, 0.638, 14.582], [4.008, 12.831, 10.07], [8.145, 6.276, 2.82], [6.902, 15.135, 14.983], [12.372, 7.316, 2.557], [12.717, 7.094, 11.531], [1.422, 0.361, 8.169], [9.592, 9.692, 12.66], [2.08, 11.683, 1.583], [11.754, 13.566, 13.014], [3.397, 13.752, 7.538], [13.31, 11.269, 11.696], [13.768, 5.714, 7.6], [9.369, 11.895, 7.278], [12.047, 1.406, 7.995], [5.283, 12.071, 4.975], [15.169, 0.261, 11.543], [4.984, 2.005, 2.435], [10.512, 3.757, 1.955], [13.364, 14.347, 5.446], [12.759, 7.583, 15.025], [8.821, 8.077, 9.031], [8.594, 7.485, 0.22], [1.444, 8.563, 13.694], [13.698, 8.091, 6.006], [7.048, 3.674, 15.096], [14.237, 11.745, 1.023], [4.028, 4.611, 2.614], [1.291, 2.646, 14.763], [4.37, 1.317, 5.047], [2.807, 3.348, 7.963], [4.223, 8.277, 3.325], [1.844, 2.18, 12.081], [11.216, 11.578, 3.728], [13.066, 10.345, 7.524], [0.353, 11.621, 7.532], [10.225, 5.951, 5.543], [3.597, 9.855, 5.491], [13.054, 4.656, 2.556], [6.751, 11.875, 8.44], [5.509, 5.974, 9.77], [6.239, 9.099, 9.012], [1.22, 10.163, 10.842], [6.583, 11.535, 12.632], [11.211, 9.852, 10.36]]}}, "notes_on_the_results": {"why_null": "Values of youngs_modulus_gpa, bulk_modulus_gpa and shear_modulus_gpa that aren't known to be sound are left out."}, "run_times": ["melt and quench on a learned NEP in LAMMPS, and an anneal on PET-MAD-S 1.6, of which only 4 hot melts are used here, 6 runs (97 to 103 atoms): 708 to 1,004 s each on 4 vCPUs (AMD EPYC, Intel Xeon).", "r²SCAN+rVV10 dynamics in the DFT code, for one of a quench's four stages, 16 runs (97 to 103 atoms): 184 to 256 s each on one H100.", "r²SCAN+rVV10 relaxation, 4 runs (97 to 103 atoms): 404 to 695 s each on 8 vCPUs (Intel Xeon).", "r²SCAN optical spectrum and HSE06 levels in the DFT code, 4 runs (97 to 103 atoms): 188 to 325 s each on 16 vCPUs (AMD EPYC, Intel Xeon).", "r²SCAN+rVV10 elastic constants in the DFT code, with the ions' moves proposed by the learned potential PET-MAD-S 1.6, 4 runs (97 to 103 atoms): 213 to 489 s each on 16 vCPUs (AMD EPYC, Intel Xeon).", "r²SCAN response to a field in the DFT code, 3 runs (97 to 103 atoms): 27 to 41 s each on one H100.", "r²SCAN+rVV10 force constants in the DFT code, along moves proposed by the learned potential PET-MAD-S 1.6, 3 runs (97 to 103 atoms): 132 to 153 s each on 16 vCPUs (AMD EPYC)."]}